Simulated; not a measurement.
{"title": "On CoCl₂(10-14), one Co atom takes 2 N₂H₄", "sort": "ligand addition", "process": "A model of a step in thermal atomic layer etching. Materials and reagents are varied systematically, so this pair needn't be a known or workable etch.", "surface": "CoCl₂(10-14). The reacting atom is one of the top Co atoms, chosen for its low coordination. It starts with 5 Cl as neighbours, of which no Cl is terminal.", "notation": "Each energy is that of its equation's right side less the left, so it's negative where energy is released. What isn't in square brackets is a gas.", "series": [{"series": "On chlorides, heavier halides and chlorinated surfaces, a metal atom takes 2 N₂H₄", "what_changes": "the surface", "here": "CoCl₂(10-14)"}, {"series": "On the (10-14) face of a dichloride of the CdCl₂ type, a metal atom takes 2 N₂H₄", "what_changes": "the compound", "here": "CoCl₂"}, {"series": "On CoCl₂(10-14), one Co atom takes 2 of a neutral base", "what_changes": "the ligand", "here": "N₂H₄"}, {"series": "On CoCl₂(10-14), one Co atom takes one N₂H₄ after another", "what_changes": "their number", "here": 2}], "method": {"slab": "The slab was cut from the crystal, at r²SCAN+rVV10's lattice, as a stoichiometric and nonpolar one whose ending the learned potential PET-MAD chose. Both its sides were relaxed in r²SCAN+rVV10 before its lowest atoms were held. Its ions start in high spin, all parallel. The searches for lower electronic states keep that order, and no Hubbard U is used. For this record DFT relaxed all but the 18 held atoms of the slab's 72 (Co₂₄Cl₄₈), in a periodic cell of 12.70 by 12.70 Å at 67° (1.49 nm²) that is 27.5 Å high.", "dft": "Plane-wave PAW DFT in our DFT code, with a cutoff of 570 eV (around which the plane waves fade out), the Γ point alone, Gaussian smearing of 0.02 eV and a dipole correction. Each gas is one molecule in a box, at the same cutoff. Structures were converged on r²SCAN+rVV10's own forces, to 0.03 eV/Å unless a doubt says otherwise, by our optimiser, in which a learned potential only chooses the next point. Each energy is then a single point with a search for lower electronic states, magnetic ones included. The values in HSE06-D3(BJ), rev-vdW-DF2, RPBE and ωB97M-V are such single points on r²SCAN+rVV10's structures, and not those methods' own minima or saddles. RPBE has no dispersion term, so can put a state that dispersion binds, as it does a large adsorbed molecule, far too high.", "search": "Each changed surface was searched with the potential PET-MAD-S 1.6, learned from r²SCAN without spin, with D3(BJ) added, in 144 to 528 relaxations from random starts, short hot dynamics, ligands placed anew and hops of anions. That potential was shown Mg in place of Co, and Zn for the reacting atom. The lowest forms were then annealed and ranked again by a second learned potential, for further starts. Only forms in which every ligand is whole and bonded to the reacting atom, and no other metal atom has moved by over 1.6 Å, were counted. Those counts include a deeper search, from new starts and with more moves of anions, for the surface with 2 N₂H₄ on its Co atom and the surface without its Co atom and 2 Cl. The vacancy was also searched without the limit on moves, which gained 0.1 eV at most. More starts were then made from these states' forms and their relatives' (with other ligands, or more or fewer, on this slab or a like one), and most were first relaxed and ranked with a second learned potential. Such a start led DFT to the given form of [the surface with 1 N₂H₄ on its Co atom]. This record's counts and times leave out that ranking, and the starts that weren't kept. Molecules' shapes and spins were searched with the learned potential OrbMol-v2. DFT relaxed the lowest one or few of each, and its own lowest is given. A lower form may exist.", "crystal": "The bulk crystal is CoCl₂ in the space group R-3m, relaxed in r²SCAN+rVV10, with a 7×7×7 mesh of k-points. It starts as a ferromagnet, and its largest moment in μB ends at 2.7 in HSE06-D3(BJ), 2.5 in RPBE, 2.5 in rev-vdW-DF2, 2.6 in r²SCAN+rVV10 and 2.7 in ωB97M-V."}, "known_errors": ["This sort of step hasn't been checked against measurements on surfaces.", "A search with twice the effort and another seed led DFT to a form of one of the changed surfaces over 0.1 eV lower in 11 of 46 repeated cases (by up to 1.33 eV). Those repeats were made without any deeper search. On halides, slabs with 1.5 to 2.1 times the atoms changed 12 cases' energies by 0.076 eV on average (2.1% of their mean size), and by at most 0.22. VASP, on the same structures and where it found the same total moments, changed 26 cases' energies by 0.035 eV on average (1.3% of their mean size), and by at most 0.18. A finer k-mesh changed 24 cases' energies by 0.007 eV on average (0.2% of their mean size), and by at most 0.08.", "With two or more ligands on the atom, one search alone can miss a far lower form. ", "Molecules and crystals passed our check of the changes between like cases, against measured or tabulated enthalpies, which include the vibrations that these energies lack. r²SCAN+rVV10's mean errors, with their shares of the enthalpies' mean size, were 0.17 eV (5%) for 19 sublimations of halides, 0.10 eV (9%) for 13 gaseous dimers and adducts, 0.31 eV (33%) for 9 gas reactions that each exchange two to four F for Cl (half of it from InF₃ alone) and 0.33 eV (35%) for 4 reactions that form gaseous acetylacetonates. In the first two groups its values mostly lie above the enthalpies. On r²SCAN+rVV10's structures the four shares were 4, 8, 50 and 52% in HSE06-D3(BJ); 11, 10, 39 and 46% in rev-vdW-DF2; 43, 42, 41 and 53% in RPBE; 4, 5, 35 and 24% in ωB97M-V.", "Energies are electronic ones, extrapolated to no smearing, with no zero-point, thermal or entropy terms and no spin–orbit coupling. They hold for this slab and coverage, and the slab's size wasn't varied for this case.", "These are differences between minima. No barrier was calculated, nor any decomposition of the ligands, and each gas is the one written molecule, though some would condense or form larger ones."], "values": [{"quantity": "energy to take up the last ligand", "definition": "[the surface with 1 N₂H₄ on its Co atom] + N₂H₄ → [the surface with 2 N₂H₄ on its Co atom]", "eV": {"r²SCAN+rVV10": -1.54, "HSE06-D3(BJ)": -1.45, "rev-vdW-DF2": -1.32, "RPBE": -0.76}, "agreement": "The 3 methods with dispersion agree on the sign, and span 0.22 eV, or 14% of r²SCAN+rVV10's value. RPBE, without dispersion, has the same sign as r²SCAN+rVV10."}, {"quantity": "energy for the atom to leave with its ligands", "definition": "[the surface with 2 N₂H₄ on its Co atom] → [the surface without its Co atom and 2 Cl] + CoCl₂(N₂H₄)₂", "eV": {"r²SCAN+rVV10": 3.11, "HSE06-D3(BJ)": 3.18, "rev-vdW-DF2": 2.49, "RPBE": 0.42}, "agreement": "The 3 methods with dispersion agree on the sign, and span 0.69 eV, or 22% of r²SCAN+rVV10's value. RPBE, without dispersion, has the same sign as r²SCAN+rVV10."}, {"quantity": "energy for the atom to leave as its plain halide", "definition": "[the starting surface] → [the surface without its Co atom and 2 Cl] + CoCl₂", "eV": {"r²SCAN+rVV10": 2.85, "HSE06-D3(BJ)": 3.03, "rev-vdW-DF2": 2.12, "RPBE": 0.88, "ωB97M-V": 3.11}, "agreement": "The 4 methods with dispersion agree on the sign, and span 0.99 eV, or 35% of r²SCAN+rVV10's value. RPBE, without dispersion, has the same sign as r²SCAN+rVV10."}, {"quantity": "energy of the whole removal from this site", "definition": "[the starting surface] + 2 N₂H₄ → [the surface without its Co atom and 2 Cl] + CoCl₂(N₂H₄)₂", "eV": {"r²SCAN+rVV10": 0.17, "HSE06-D3(BJ)": 0.52, "rev-vdW-DF2": -0.22, "RPBE": -0.85, "ωB97M-V": 0.61}, "agreement": "The 4 methods with dispersion disagree on the sign, and span 0.83 eV, at least twice the size of r²SCAN+rVV10's value. RPBE, without dispersion, has the opposite sign to r²SCAN+rVV10."}, {"quantity": "energy of the whole removal from the bulk crystal", "definition": "[one Co atom's share of the bulk crystal] + 2 N₂H₄ → CoCl₂(N₂H₄)₂", "eV": {"r²SCAN+rVV10": -0.37, "HSE06-D3(BJ)": -0.15, "rev-vdW-DF2": -0.46, "RPBE": -0.96, "ωB97M-V": -0.12}, "agreement": "The 4 methods with dispersion agree on the sign, and span 0.34 eV, or 92% of r²SCAN+rVV10's value. RPBE, without dispersion, has the same sign as r²SCAN+rVV10."}], "notes": ["With 1 N₂H₄, 1 of the surface's own Cl has gone to a new site, and that state's energy includes this, on which the methods can differ much.", "With 2 N₂H₄, 1 of the surface's own Cl has gone to a new site, and that state's energy includes this, on which the methods can differ much.", "For CoCl₂(N₂H₄)₂, a form whose total moment is 2 μB smaller lies only 0.09 eV higher in r²SCAN+rVV10. The other methods didn't calculate it.", "In RPBE and rev-vdW-DF2 a slab has next to no gap where r²SCAN+rVV10 gives it one, so those values are less sure.", "HSE06-D3(BJ)'s values are less sure, since the program warned of the starting surface, the surface with 1 N₂H₄ on its Co atom, the surface with 2 N₂H₄ on its Co atom and the surface without its Co atom and 2 Cl (dispersion reference change).", "D3's coefficients for Co switch near these structures, by a step of about 0.05 eV for each such atom, so HSE06-D3(BJ)'s values, and any that build on them, are less sure."], "states": {"about": "All of these are r²SCAN+rVV10's, unless a key names another method. An atom's number is its place in the cell, and a bonded neighbour is any atom within about 1.3 times the sum of the covalent radii. Atoms' moments are Hirshfeld's. A slab's gap and edges are those of the whole thin slab at its k-points, surface states and underside included, so they aren't the material's own. Where a molecule has no bound empty level, its LUMO is a state of its box. The dipole is the whole cell's, and is positive where its positive end is on top. Numbers differ from state to state. Positions are those of the reacting atom, its ligands and their bonded neighbours, or of the atoms around a vacancy, with the vacuum along +z.", "each": [{"state": "the starting surface", "formula": "Co₂₄Cl₄₈", "bonded_neighbours_Å": {"Co15": "Cl63 2.32, Cl62 2.32, Cl44 2.35, Cl60 2.49, Cl45 2.49"}, "bonds_that_tie_it_to_the_surface_Å": {"Co15": [2.32, 2.32, 2.35, 2.49, 2.49]}, "bader_charges_e": {"Co15": 1.21}, "moments_muB": {"cell": 72.0, "Co15": 2.64, "sizes on the other Co": "2.62 to 2.64"}, "gap_eV": {"r²SCAN+rVV10": 1.56, "HSE06-D3(BJ)": 3.9}, "band_edges_from_the_vacuum_eV": {"r²SCAN+rVV10": {"highest_filled": -6.66, "lowest_empty": -5.1}, "HSE06-D3(BJ)": {"highest_filled": -7.62, "lowest_empty": -3.72}}, "dipole_e_Å": 0.01, "positions_Å": "Co15 14.56 9.95 13.64; Cl44 14.70 9.74 11.30; Cl45 14.06 7.51 13.74; Cl60 17.00 9.46 13.74; Cl62 15.25 12.11 14.14; Cl63 12.31 10.15 14.15"}, {"state": "the surface with 1 N₂H₄ on its Co atom", "formula": "Co₂₄N₂H₄Cl₄₈", "other_starts_relaxed_by_dft_lie_higher_by_eV": [0.14, 0.14, 0.14], "bonded_neighbours_Å": {"Co15": "N73 2.07, Cl63 2.34, Cl44 2.38, Cl45 2.39, Cl60 2.44"}, "bonds_that_tie_it_to_the_surface_Å": {"Co15": [2.34, 2.38, 2.39, 2.44]}, "ligands'_bonds_to_metal_atoms_Å": ["N₂H₄: N73–Co15 2.07, N74–Co10 2.12"], "rise_from_its_starting_place_Å": 0.11, "bader_charges_e": {"Co15": 1.22, "N73": -0.78, "sum over the ligands": 0.17}, "moments_muB": {"cell": 72.0, "Co15": 2.63, "sizes on the other Co": "2.61 to 2.64"}, "gap_eV": {"r²SCAN+rVV10": 0.59, "HSE06-D3(BJ)": 3.11}, "dipole_e_Å": -0.31}, {"state": "the surface with 2 N₂H₄ on its Co atom", "formula": "Co₂₄N₄H₈Cl₄₈", "other_starts_relaxed_by_dft_lie_higher_by_eV": [0.07, 0.09, 0.43], "bonded_neighbours_Å": {"Co15": "N79 2.10, N73 2.11, Cl63 2.40, Cl60 2.44, Cl44 2.50, Cl45 2.51"}, "bonds_that_tie_it_to_the_surface_Å": {"Co15": [2.4, 2.44, 2.5, 2.51]}, "ligands'_bonds_to_metal_atoms_Å": ["N₂H₄: N73–Co15 2.11, N74–Co10 2.10", "N₂H₄: N79–Co15 2.10"], "rise_from_its_starting_place_Å": 0.19, "bader_charges_e": {"Co15": 1.24, "N73": -0.75, "N79": -0.77, "sum over the ligands": 0.28}, "moments_muB": {"cell": 72.0, "Co15": 2.62, "sizes on the other Co": "2.61 to 2.64"}, "gap_eV": {"r²SCAN+rVV10": 0.72, "HSE06-D3(BJ)": 3.28}, "band_edges_from_the_vacuum_eV": {"r²SCAN+rVV10": {"highest_filled": -5.63, "lowest_empty": -4.9}, "HSE06-D3(BJ)": {"highest_filled": -6.9, "lowest_empty": -3.62}}, "dipole_e_Å": 0.25, "positions_Å": "Co10 17.77 11.84 14.25; Co15 14.56 9.90 13.83; Cl44 14.65 9.68 11.34; Cl45 14.00 7.45 13.80; Cl60 16.96 9.47 13.75; Cl63 12.18 10.18 14.02; N73 14.81 11.96 13.46; N74 15.81 12.61 14.26; H75 13.93 12.46 13.53; H76 15.11 12.05 12.49; H77 15.86 13.60 14.01; H78 15.47 12.54 15.23; N79 14.82 10.18 15.89; N80 14.17 11.37 16.37; H81 15.82 10.32 16.08; H82 14.52 9.35 16.41; H83 13.18 11.29 16.14; H84 14.25 11.43 17.39"}, {"state": "N₂H₄", "formula": "N₂H₄", "other_starts_relaxed_by_dft_lie_higher_by_eV": [0.12], "bader_charges_e": {"N1": -0.69}}, {"state": "the surface without its Co atom and 2 Cl", "formula": "Co₂₃Cl₄₆", "other_starts_relaxed_by_dft_lie_higher_by_eV": [0.93], "bonded_neighbours_Å": {"Cl43": "Co7 2.34, Co23 2.34", "Cl59": "Co10 2.22, Co23 2.44", "Cl60": "Co16 2.22, Co7 2.44", "Co23": "Cl43 2.34, Cl53 2.43, Cl59 2.44, Cl56 2.50, Cl50 2.50, Cl48 2.52", "Co7": "Cl43 2.34, Cl53 2.43, Cl60 2.44, Cl45 2.50, Cl32 2.51, Cl30 2.52", "Co10": "Cl59 2.22, Cl58 2.27, Cl57 2.29, Cl56 2.29", "Co16": "Cl60 2.22, Cl61 2.27, Cl47 2.29, Cl45 2.29"}, "moments_muB": {"cell": 69.0, "sizes on the other Co": "2.60 to 2.64"}, "gap_eV": {"r²SCAN+rVV10": 1.39, "HSE06-D3(BJ)": 3.7}, "dipole_e_Å": 0.09, "positions_Å": "Co7 14.15 7.48 11.44; Co10 18.08 11.65 13.58; Co16 11.62 7.37 13.58; Co23 16.99 9.37 11.44; Cl43 14.69 9.75 11.33; Cl59 17.01 9.72 13.85; Cl60 13.81 7.60 13.85"}, {"state": "CoCl₂(N₂H₄)₂", "formula": "CoN₄H₈Cl₂", "other_starts_relaxed_by_dft_lie_higher_by_eV": [0.09, 0.09], "bonded_neighbours_Å": {"Co1": "N10 2.02, N4 2.05, Cl2 2.20, Cl3 2.21"}, "bader_charges_e": {"Co1": 1.16, "Cl2": -0.7, "Cl3": -0.7, "N4": -0.74, "N10": -0.75}, "moments_muB": {"molecule": 3.0, "Co1": 2.56, "Cl2": 0.13, "Cl3": 0.12}, "homo_lumo_gap_eV": {"r²SCAN+rVV10": 2.08, "HSE06-D3(BJ)": 4.59}, "positions_Å": "Co1 8.42 9.76 8.52; Cl2 6.52 9.90 7.43; Cl3 9.05 10.36 10.55; N4 8.76 7.75 8.62; N5 10.02 7.43 9.24; H6 7.96 7.37 9.13; H7 8.75 7.32 7.69; H8 10.12 8.10 10.00; H9 9.97 6.50 9.65; N10 9.56 11.03 7.43; N11 9.01 12.38 7.67; H12 9.53 10.91 6.42; H13 10.54 11.08 7.68; H14 8.02 12.28 7.44; H15 9.03 12.47 8.68"}, {"state": "CoCl₂", "formula": "CoCl₂", "bonded_neighbours_Å": {"Co1": "Cl2 2.06, Cl3 2.06"}, "bader_charges_e": {"Co1": 1.06, "Cl3": -0.53}, "moments_muB": {"molecule": 3.0, "Co1": 2.58, "Cl2": 0.21, "Cl3": 0.21}}]}, "run_times": ["r²SCAN+rVV10 relaxation in our DFT code, with the learned potential PET-MAD choosing the steps, 13 runs (69 to 84 atoms): 333 to 2,557 s each on 16 vCPUs (AMD EPYC, AMD EPYC 9755, Intel Xeon).", "r²SCAN+rVV10 single point in our DFT code, with a search for lower electronic states, 13 runs (69 to 84 atoms): 234 to 1,417 s each on 16 vCPUs (AMD EPYC, AMD EPYC 9755, Intel Xeon, Intel Xeon 6975P-C).", "search for low forms with the learned potential PET-MAD and D3(BJ), 7 runs (69 to 84 atoms): 592 to 1,712 s each on 16 vCPUs (AMD EPYC).", "search for low forms with the learned potential PET-MAD and D3(BJ) (72 atoms): 906 s on 32 vCPUs (Intel Xeon).", "rev-vdW-DF2 single point in our DFT code, with a search for lower electronic states, 5 runs (69 to 84 atoms): 100 to 575 s each on 16 vCPUs (AMD EPYC, AMD EPYC 9755, Intel Xeon).", "RPBE single point in our DFT code, with a search for lower electronic states, 5 runs (69 to 84 atoms): 73 to 662 s each on 16 vCPUs (AMD EPYC, AMD EPYC 9755).", "HSE06-D3(BJ) single point in our DFT code, with a search for lower electronic states, 4 runs (69 to 84 atoms): 38 to 58 s each on one H100.", "ωB97M-V single point in our DFT code, with a search for lower electronic states, 3 runs (69 to 72 atoms): 124 to 126 s each on one H200.", "anneals by molecular dynamics, and relaxations with a learned potential, and not DFT, 4 runs (69 to 84 atoms): 90 to 114 s each on one shared H100.", "search for a molecule's low forms with the learned potential OrbMol-v2, 3 runs (3 to 15 atoms): 11 to 73 s each on 8 vCPUs (AMD EPYC, Intel Xeon).", "r²SCAN+rVV10 relaxation of a molecule in our DFT code, with the learned potential OrbMol-v2 choosing the steps, 6 runs (3 to 15 atoms): 25 to 206 s each on 16 vCPUs (AMD EPYC, Intel Xeon).", "r²SCAN+rVV10 single point of a molecule in our DFT code, with a search for lower electronic states, 3 runs (3 to 6 atoms): 27 to 79 s each on 8 vCPUs (AMD EPYC).", "rev-vdW-DF2 single point of a molecule in our DFT code, with a search for lower electronic states, 2 runs (3 to 6 atoms): 40 to 45 s each on 8 vCPUs (AMD EPYC).", "RPBE single point of a molecule in our DFT code, with a search for lower electronic states, 2 runs (3 to 6 atoms): 24 to 25 s each on 8 vCPUs (AMD EPYC).", "HSE06-D3(BJ) single point of a molecule in our DFT code, with a search for lower electronic states (6 atoms): 21 s on 8 vCPUs (AMD EPYC).", "ωB97M-V single point of a molecule in our DFT code, with a search for lower electronic states (6 atoms): 74 s on 8 vCPUs (AMD EPYC).", "r²SCAN+rVV10 single point of a molecule in our DFT code, with a search for lower electronic states, 3 runs (15 atoms): 66 to 260 s each on 16 vCPUs (AMD EPYC, Intel Xeon).", "rev-vdW-DF2 single point of a molecule in our DFT code, with a search for lower electronic states (15 atoms): 43 s on 16 vCPUs (AMD EPYC).", "RPBE single point of a molecule in our DFT code, with a search for lower electronic states (15 atoms): 27 s on 16 vCPUs (Intel Xeon).", "HSE06-D3(BJ) single point of a molecule in our DFT code, with a search for lower electronic states (15 atoms): 13 s on one H100.", "ωB97M-V single point of a molecule in our DFT code, with a search for lower electronic states (15 atoms): 46 s on one H100.", "HSE06-D3(BJ) single point of a molecule in our DFT code, with a search for lower electronic states (3 atoms): 17 s on one H200.", "ωB97M-V single point of a molecule in our DFT code, with a search for lower electronic states (3 atoms): 27 s on one H200.", "HSE06-D3(BJ) single point in our DFT code, with a search for lower electronic states (69 atoms): 52 s on one H200.", "r²SCAN+rVV10 single point of the bulk crystal in our DFT code, with a search for lower electronic states (3 atoms): 8 s on 16 vCPUs (AMD EPYC).", "rev-vdW-DF2 single point of the bulk crystal in our DFT code, with a search for lower electronic states (3 atoms): 6 s on 16 vCPUs (AMD EPYC).", "RPBE single point of the bulk crystal in our DFT code, with a search for lower electronic states (3 atoms): 6 s on 16 vCPUs (AMD EPYC).", "HSE06-D3(BJ) single point of the bulk crystal in our DFT code, with a search for lower electronic states (3 atoms): 100 s on 16 vCPUs (AMD EPYC).", "ωB97M-V single point of the bulk crystal in our DFT code, with a search for lower electronic states (3 atoms): 30 s on one H200."]}